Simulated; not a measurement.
{"formula": "BeGeN2", "space_group": "Pna2_1", "property": "point defect", "of": {"defect": "N vacancy", "site": ["N", "4a", 0.0739, 0.1171, 0.366]}, "method": {"name": "r²SCAN supercell at one k-point, searched from several starting structures in PBEsol, corrected for its size, and set against HSE06's band edges", "program": "VASP 6.6.1, with our DFT code for the band edges and the permittivity, and pydefect 0.10.1 for the correction", "known_error": "Seven anion vacancies' levels were 0.6 eV from measured ones on average; formation energies were 0.5 eV off for Schottky and Frenkel pairs, nearly all in halides, and a like calculation of neutral oxygen vacancies was 0.8 eV off."}, "notes": ["The remaining notes are on the crystal's structure and ground state.", "The gap in r²SCAN is typically 20 to 30% too narrow, by our tests."], "caution": "Some of these results are doubtful; see the notes after them.", "values": {"host_band_gap_eV": 5.03, "stable_charges": [1, 0, -1], "further_charges_may_be_stable": true, "transition_levels": [{"charges": "+1/0", "above_valence_band_eV": 3.14, "below_conduction_band_eV": 1.89}, {"charges": "0/-1", "above_valence_band_eV": 3.84, "below_conduction_band_eV": 1.19}], "formation_energy_with_fermi_level_at_valence_band_top_eV": {"+1": -0.27, "0": 2.87, "-1": 6.71}, "formation_energy_with_fermi_level_in_mid_gap_eV": 2.24, "growth_for_these_energies": {"chemical_potentials_from_elements_at_0_K_eV": {"N": -0.77}, "in_equilibrium_with": ["elemental Ge", "solid Be₃N₂ from the Materials Project"]}, "unpaired_electrons": {"+1": 0, "0": 1, "-1": 0}, "capture_of_a_carrier": {"charge_before": 0, "captures": "hole", "zero_phonon_line_eV": 3.14, "relaxation_energy_eV": 0.69, "mean_phonon_energy_meV": 70, "huang_rhys_factor": 9.8, "classical_barrier_to_nonradiative_capture_eV": 2.18, "emission_peak_if_radiative_eV": 2.45, "emission_width_at_300_K_eV": 0.55}}, "structure": {"cell": {"a": 5.144, "b": 5.906, "c": 4.838}, "sites": [["Be", "4a", 0.0803, 0.1251, 0], ["Ge", "4a", 0.09, 0.6246, -0.0002], ["N", "4a", 0.0739, 0.1171, 0.366], ["N", "4a", 0.0892, 0.6326, 0.3856]], "relaxed_in": "r²SCAN", "starting_structure": "a calculated one from the Materials Project"}, "ground_state": {"method": "r²SCAN", "program": "our DFT code", "energy_above_hull_meV_per_atom": 0, "magnetic_order": "none"}, "notes_on_the_results": {"notes": ["Charges from +3 to −1 were calculated, in a supercell of 128 atoms whose images lie 11.3 Å apart. There, at one mean-value k-point, away from Γ, VASP relaxed 13 defect structures with PBEsol, and then, with r²SCAN, the best at each charge that the defect held. A relaxation stops, often at its first step in the second functional, once it is predicted to gain under 4 meV more in the first or 8 meV in the second, and that gain is counted. One that runs out of steps may have up to 50 meV left. The size correction (after Kumagai and Oba) uses a static permittivity of 8.6 to 9.8 by axis. Of two sites it is on the one that is lowest at a charge of +3, by 0.13 eV in PBEsol. Its other charges were started only there, and on another site its levels may differ.", "Aligned by the mean electrostatic potential, HSE06's valence-band top lies 0.60 eV below r²SCAN's, and its conduction-band bottom 0.24 eV above r²SCAN's, whose gap is 4.18 eV with the supercell's settings. Unless it is said below, a deep level stays put while those edges move, so its depth changes by that edge's shift.", "At a charge of +1, its 2 nearest Be (at first 1.77 Å away) move about 0.35 Å outwards, and its 2 nearest Ge (at first 1.85 Å away) move about 0.1 Å inwards. At a charge of 0, with one unpaired electron and 76% of the atoms' spin on two Ge and two N, its 2 nearest Be (at first 1.77 Å away) move about 0.25 Å outwards, and its 2 nearest Ge (at first 1.85 Å away) move about 0.15 Å inwards. At a charge of −1, its 2 nearest Be (at first 1.77 Å away) move about 0.15 Å outwards, and its 2 nearest Ge (at first 1.85 Å away) move about 0.15 Å inwards.", "By these energies the crystal can't form from N₂ at 1000 K and 1 bar (−1.03 eV for N), so the growth that needs the least of that gas is taken, whether or not it is the best.", "At a charge of 0 the defect can capture a hole from the valence-band top, which frees 3.14 eV. The atoms then move, by 2.0 amu^½ Å in mass-weighted distance, and give 0.69 eV to phonons, so the emission peaks at 2.45 eV. Of that relaxation, 0.17 eV is the correction for the cell's size, mostly for the ions' polarisation beyond it. The motion and its forces are only those within the cell. By the forces that set off that motion, the phonons' mean energy is 70 meV, and so the Huang–Rhys factor is 9.8. That makes the band 0.52 eV wide at half its height in the cold, and 0.55 eV at 300 K. The two states' parabolas cross 2.2 eV up, which is the classical barrier to capture without light. Any error in HSE06's gap passes into these energies. Stiff modes rule the phonons' mean energy, so the Huang–Rhys factor is a lower bound. In our tests in GaN, this method's emission peaks were 0.15 to 0.9 eV too low.", "A separate search, for the crystal's doping limits, found this defect lower, with a formation energy at the valence-band top of 6.53 eV at a charge of −1, though perhaps on another site. So a stable charge or a level may be missing or wrong here.", "With the Fermi level less than 0.27 eV above the valence-band top its energy is below zero, so it would form until it had pushed the Fermi level back.", "HSE06 often makes so wide a gap too narrow, by a few tenths of an eV or, in the widest, by over 2 eV, so levels may lie further from one edge or both than is given, and one just inside the true gap may be missed. The edges' error also passes into the formation energies of charged states, and of those with a shallow or localised carrier."]}, "run_times": {"this_property": ["Our DFT code, r²SCAN single point (16 atoms, 72 k-points): 6 s on 4 vCPUs (AMD EPYC).", "Our DFT code, HSE06 single point (16 atoms, 36 k-points): 20 s on 16 vCPUs (AMD EPYC).", "Our DFT code, r²SCAN single point with band energies (16 atoms, 128 k-points, bands at 4 k-points): 9 s on 4 vCPUs (AMD EPYC).", "Our DFT code, r²SCAN DFPT Γ-point phonons, permittivity and Born charges with their ground state (16 atoms, 72 k-points, further k-points of its own for the field's response): 29 s on 16 vCPUs (AMD EPYC).", "pydefect, finite-size charge corrections, 14 runs: 2 to 3 s each on 4 vCPUs, summing to 30 s.", "Its runs, timed or not, include those on the perfect crystal, and any on an element, but not those behind its hull of competing phases."]}}